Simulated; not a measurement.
{"formula": "BaVSi2O7", "space_group": "Cmcm", "property": "dielectric response", "method": {"name": "r²SCAN+U (U = 1 eV on V) finite displacements for the vibrations and the Born charges, by forces and Berry phases, and HSE06 perturbation theory for the electronic permittivity, at 0 K, in its magnetic order and averaged over that order's domains", "program": "dft", "known_error": "In our tests of this method on magnetic insulators in which HSE06 gave a value, most of them with a U, the electronic permittivity was typically 5% from the measured one (12 crystals, whose mean errors reached 10%), and the static one typically 7% (15, many measured at room temperature, whose mean errors reached 21%)."}, "notes": ["Perturbation theory here doesn't take r²SCAN with spin, so the electronic permittivity is HSE06's, on the same structure.", "The indices and the reflectance, at normal incidence, hold well below the gap and above the vibrations, and the polarisability is by Clausius and Mossotti's relation. A single permittivity is a mean over directions, and the single index and the reflectance follow from the mean electronic permittivity. The principal indices are listed lowest first, and the birefringence is their spread.", "Tensors have x along a and y in the plane of a and b, and a Born tensor is that of the atom at its site's listed position, with a row for each direction of the field. An element's sites are numbered in the structure's order.", "The listed frequencies are harmonic, at Γ and transverse, with each degenerate set given once. Stability away from Γ wasn't calculated.", "The remaining notes are on the crystal's structure and ground state.", "The crystal's relaxation began in space group Ama2 with 22 atoms in the primitive cell, and ended within 0.03 Å of the higher symmetry of space group Cmcm.", "r²SCAN+U can choose the wrong magnetic order, or give one to a crystal that really has none.", "A U can give moments to a compound with one d electron that really has none, as it does the metal SrVO₃, and VO₂, whose ions really pair."], "values": {"static_permittivity": 7.32, "electronic_permittivity": 2.97, "ionic_permittivity": 4.35, "refractive_index": 1.72, "principal_refractive_indices": [1.718, 1.719, 1.733], "birefringence": 0.015, "reflectance_below_the_gap": 0.071, "electronic_polarisability_Å3_per_formula_unit": 13.8, "static_permittivity_tensor": [[7.63, 0, 0], [0, 7.05, 0], [0, 0, 7.29]], "electronic_permittivity_tensor": [[3.0, 0, 0], [0, 2.96, 0], [0, 0, 2.95]], "born_charges_e": [{"site": "Ba", "mean": 2.79, "tensor": [[2.52, 0, 0], [0, 2.98, 0], [0, 0, 2.87]]}, {"site": "V", "mean": 3.17, "tensor": [[3.6, 0, 0], [0, 2.71, 0], [0, 0, 3.19]]}, {"site": "Si", "mean": 3.41, "tensor": [[3.61, 0, 0], [0, 3.15, -0.1], [0, -0.22, 3.47]]}, {"site": "O1", "mean": -1.75, "tensor": [[-1.19, 0, 0], [0, -2.93, 0.03], [0, 0.09, -1.14]]}, {"site": "O2", "mean": -1.2, "tensor": [[-0.73, 0, 0], [0, -2.2, 0], [0, 0, -0.67]]}, {"site": "O3", "mean": -2.03, "tensor": [[-1.6, 0, 0], [0, -1.24, 0], [0, 0, -3.24]]}, {"site": "O4", "mean": -1.95, "tensor": [[-2.45, -0.01, -0.57], [0.02, -1.41, 0.11], [-0.6, 0.06, -1.99]]}], "infrared_active_frequencies_cm-1": [110, 112, 128, 137, 140, 160, 213, 215, 247, 252, 274, 364, 378, 411, 412, 427, 469, 500, 523, 536, 642, 883, 937, 969, 995, 1022, 1192, 1224], "permittivity_that_each_adds": [0.07, 0.27, 0.53, 0.66, 0.43, 0.0, 0.0, 0.0, 0.02, 0.03, 0.01, 0.72, 0.11, 0.01, 0.0, 0.4, 0.0, 0.18, 0.26, 0.0, 0.02, 0.17, 0.28, 0.0, 0.06, 0.04, 0.0, 0.08], "other_optical_frequencies_cm-1": [82, 93, 99, 123, 146, 150, 159, 170, 177, 197, 206, 269, 351, 352, 354, 358, 384, 386, 397, 419, 430, 442, 444, 481, 534, 590, 694, 789, 913, 926, 927, 938, 966, 1033, 1043], "highest_polar_longitudinal_frequency_cm-1": 1283}, "measured": ["Measured on BaVSi2O7 (suzukiite): refractive index 1.739 (at 589 nm, single value)."], "structure": {"cell": {"a": 5.357, "b": 15.298, "c": 7.099}, "sites": [["Ba", "4c", 0, 0.2933, 0.25], ["V", "4c", 0, 0.6047, 0.25], ["Si", "8f", 0, 0.1038, 0.5237], ["O", "4a", 0, 0, 0], ["O", "4c", 0, 0.5003, 0.25], ["O", "4c", 0, 0.869, 0.25], ["O", "16h", 0.2498, 0.1472, 0.0624]], "relaxed_in": "r²SCAN+U (U = 1 eV on V)", "starting_structure": "a calculated one from the Materials Project"}, "ground_state": {"method": "r²SCAN+U", "program": "dft", "energy_above_hull_meV_per_atom": 0, "magnetic_order": "antiferromagnetic"}, "notes_on_the_results": {"notes": ["Of the 4.35 that the ions add to the mean permittivity, 0.72 comes from the vibration at 364 cm⁻¹ (kinetic energy 50% V and 50% O), 0.66 from that at 137 cm⁻¹ (53% Ba and 31% O) and 0.53 from that at 128 cm⁻¹ (56% Ba, 27% O and 13% V). The lowest vibration that adds 0.1 or more is at 112 cm⁻¹ (77% O and 12% V), and adds 0.27. The polar vibrations' mean frequency, weighted by what each adds and taken over inverse squares, is 187 cm⁻¹.", "The lowest optical vibration's kinetic energy is 46% Ba, 28% O, 14% V and 13% Si, and the highest one's 80% O and 19% Si.", "The structure's symmetry forbids piezoelectricity.", "For comparison, the crystal was relaxed again and calculated wholly in PBEsol, with a U of 2.4 eV on V. Its volume there is 0.8% smaller. Its gap on the k-mesh is then 2.69 eV. That gives a mean electronic permittivity of 3.29 and a static one of 8.04, with the lowest vibration at 77 cm⁻¹. That relaxation, and any run in PBEsol with phonons or Berry phases, count in this record's times, but not in its values."]}, "run_times": {"this_property": ["r²SCAN+U finite-difference Γ-point phonons with their ground state (44 atoms, 24 k-points, spin-polarised): 86 min on 16 vCPUs (AMD EPYC).", "r²SCAN+U single point with Berry-phase polarisation, 38 runs (44 atoms, 48 k-points, spin-polarised): 2.5 to 7.7 min each on 16 vCPUs, summing to 3.4 h.", "HSE06 single point (44 atoms, 12 k-points, spin-polarised): 7.3 min on 16 vCPUs (AMD EPYC).", "HSE06 DFPT permittivity and Born charges with their ground state (44 atoms, 12 k-points, spin-polarised): 35 min on 32 vCPUs (AMD EPYC).", "PBEsol+U single point, 3 runs (44 atoms, spin-polarised): from 16 s (18 k-points) to 29 s (72 k-points) on 16 vCPUs (AMD EPYC), summing to 62 s.", "PBEsol+U search for the lowest filling of the orbitals (44 atoms, 6 k-points, spin-polarised, light settings): 18 s on 4 vCPUs (AMD EPYC).", "PBEsol+U relaxation (44 atoms, 18 k-points, spin-polarised, 6 steps): 33 s on 16 vCPUs (AMD EPYC).", "PBEsol+U single point with band energies, 2 runs (44 atoms, 72 k-points, spin-polarised): 56 s (bands at 49 k-points) and 75 s (bands at 56 k-points) on 16 vCPUs (AMD EPYC).", "PBEsol+U DFPT Γ-point phonons, permittivity and Born charges with their ground state (44 atoms, 24 k-points, 32-point k-mesh for the field's response in a reduced basis, spin-polarised): 2.0 h on 16 vCPUs (AMD EPYC).", "Together these used 132 vCPU-hours."]}}